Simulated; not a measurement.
{"formula": "ScInSe3", "space_group": "Cmc2_1", "property": "large polarons", "method": {"name": "r²SCAN+rVV10, by Fröhlich's model and Feynman's solution of it, from the band masses, the Born charges and the vibrations at Γ, with the response to a field in r²SCAN", "program": "dft", "known_error": "In our tests on six simple semiconductors and halides, the electrons' coupling lay within 20% of the value that follows from measurements in five (listed by Devreese, arXiv:cond-mat/0004497) and was half of it in CuCl (whose measured phonon we took from memory), and holes, edges of d or f bands and compounds of Pb, Bi or Po weren't tested."}, "notes": ["Spin–orbit coupling is left out. Where an edge is made of the levels of In or Se, other than s levels, it can change that carrier's mass severalfold, and the other values change with the mass.", "Masses are in electron masses, at the polar phonons' energy from each band edge, and α is the Fröhlich coupling. The model leaves out short-range forces, which can trap a carrier whatever its α.", "Here k is in the reciprocal vectors of the cell that is given."], "caution": "Some of these results are doubtful; see the notes after them.", "values": {"electron_frohlich_coupling": null, "electron_polaron_binding_meV": null, "electron_polaron_mass_m_e": null, "hole_frohlich_coupling": 1.63, "hole_polaron_binding_meV": 40, "hole_polaron_mass_m_e": 0.96, "mean_longitudinal_polar_phonon_meV": 24}, "structure": {"cell": {"a": 3.884, "b": 19.191, "c": 6.852}, "sites": [["Sc", "4a", 0, 0.1662, 0], ["In", "4a", 0, 0.3608, 0.0144], ["Se", "4a", 0, 0.0838, 0.3145], ["Se", "4a", 0, 0.2454, 0.6566], ["Se", "4a", 0, 0.4135, 0.3617]], "relaxed_in": "r²SCAN+rVV10", "starting_structure": "a calculated one from the Alexandria database"}, "ground_state": {"method": "r²SCAN+rVV10", "program": "dft", "energy_above_hull_meV_per_atom": 62, "magnetic_order": "none"}, "notes_on_the_results": {"notes": ["ε∞ is 8.12 and ε₀ is 18.5, and 1/ε∞ − 1/ε₀, as a mean over directions, is 0.0657. The longitudinal polar modes that screen most lie between 7 and 35 meV. One mean stands for them only roughly.", "Electrons, at the zone-boundary point k = (0.5, 0.5, 0.5): by our interpolation, one of their bands is flat, or curves the other way, in some direction, so no mass is given, and the model isn't applied.", "Holes, at Γ: the conductivity mass is 0.58, and α uses ⟨√m⟩² = 0.98. Summed over the polar modes, α is 1.63, and with a mean phonon of 24 meV the length √(ħ/2mω) is 12.7 Å. The polaron is bound by 40.3 meV, and its mass is 0.96. With the band's anisotropy, the coupling adds to the polaron's mass, to first order, as α = 2.66 would in a round band. By direction and band, the masses run from about 0.18 to 3.5 or more, so one mass stands for them only roughly.", "Each band within 0.12 eV of an edge is calculated out to 0.4 Å⁻¹ from it, and interpolated smoothly between the calculated directions. The conductivity mass is from the carriers' mean squared speed in those bands, by Boltzmann's weights. Their kT is set to two fifths of the phonons' energy, so that a parabolic band's current would be carried at that energy.", "For the coupling and the range of masses, a band is taken as a parabola in each direction, which understates α and the polaron's mass where it flattens further out. Where it doesn't reach the phonons' energy, the parabola is fitted where it comes nearest to that, and is rough. In the coupling, a split-off band counts by its Boltzmann factor at 300 K, or is left out if it's over 0.04 eV away and flat in some direction. A polaron's mass is the conductivity mass times the factor that Feynman's whole solution gives for the ellipsoid that best fits its band.", "The lowest vibration at Γ, at 10 cm⁻¹, is too near zero to tell whether the crystal would distort.", "In this method a strain lowers the structure's energy, so it is mechanically unstable, and these values are for it undistorted.", "With so narrow a calculated gap, ε∞ and a light band's mass can be far off, and the polarons' values with them.", "The remaining notes are on the crystal's structure and ground state.", "At its size, the gap in r²SCAN+rVV10 is typically 20 to 40% too narrow, by our tests, and can be under half the real one."]}, "run_times": {"this_property": ["r²SCAN+rVV10 finite-difference Γ-point phonons with their ground state (10 atoms, 135 k-points): 1.9 min on 16 vCPUs (AMD EPYC).", "r²SCAN DFPT permittivity and Born charges with their ground state (10 atoms, 135 k-points, further k-points of its own for the field's response): 49 s on 16 vCPUs (Intel Xeon).", "r²SCAN+rVV10 single point with band energies, 3 runs (10 atoms, 135 k-points): from 34 s (bands at 56 k-points) to 2.4 min (bands at 338 k-points) on 4 vCPUs (Intel Xeon), summing to 3.6 min.", "Together these used 58 vCPU-minutes."]}}